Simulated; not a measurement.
{"formula": "C16H20INO2", "space_group": "P-1", "property": "effective masses", "method": {"name": "r²SCAN+rVV10 without spin–orbit coupling or phonons, as the bare bands' conductivity masses, averaged over each edge's carriers at 300 K", "program": "The DFT code and BoltzTraP2 26.3.1"}, "notes": ["A carrier's mass is the harmonic mean over directions.", "The distance to the next band is the least at one k-point, among the states within 0.1 eV of the edge.", "A density-of-states mass gives the effective density of states at 300 K, and can lie under the conductivity mass where a band isn't parabolic.", "Values are capped at 50 mₑ. A heavier mass is only rough, and the interpolation's noise can make it far too light."], "caution": "The crystal's structure or ground state is in some doubt; see the notes after the results.", "values": {"electron_mass_mₑ": 30, "electron_masses_by_direction_mₑ": {"at 13° from [101]": 18, "at 15° from [10−1]": 25, "normal to the ac plane": "over 50"}, "electron_density_of_states_mass_mₑ": 12, "effective_density_of_conduction_states_at_300_K_per_cm3": 1e+21, "conduction_bottom_at": "Γ", "distance_to_the_next_conduction_band_eV": 0.1, "hole_mass_mₑ": 6.3, "hole_masses_by_direction_mₑ": {"along a": 2.1, "at 15° from [01−1]": "over 50", "at 22° from the normal to the ac plane": "over 50"}, "hole_density_of_states_mass_mₑ": 7.3, "effective_density_of_valence_states_at_300_K_per_cm3": 4.9e+20, "valence_top_at": "Γ", "distance_to_the_next_valence_band_eV": 0.31}, "structure": {"cell": {"a": 6.835, "b": 10.121, "c": 11.391, "alpha": 101.73, "beta": 95.88, "gamma": 93.2}, "sites": [["C", "2i", 0.0858, 0.3326, 0.4487], ["C", "2i", 0.1413, 0.3236, 0.5779], ["C", "2i", 0.1607, 0.1519, 0.693], ["C", "2i", 0.1977, 0.2474, 0.8019], ["C", "2i", 0.1527, 0.0132, 0.6936], ["C", "2i", 0.2272, 0.2024, 0.9091], ["C", "2i", 0.1829, 0.9702, 0.8006], ["C", "2i", 0.2228, 0.0641, 0.9113], ["C", "2i", 0.2577, 0.0259, 0.0261], ["C", "2i", 0.2625, 0.8982, 0.0453], ["C", "2i", 0.294, 0.869, 0.1637], ["C", "2i", 0.3097, 0.9684, 0.2706], ["C", "2i", 0.2906, 0.6272, 0.0682], ["C", "2i", 0.3304, 0.935, 0.382], ["C", "2i", 0.329, 0.7039, 0.2849], ["C", "2i", 0.342, 0.7998, 0.3901], ["H", "2i", 0.0426, 0.3774, 0.6377], ["H", "2i", 0.0712, 0.6945, 0.5802], ["H", "2i", 0.091, 0.6103, 0.7846], ["H", "2i", 0.1199, 0.4363, 0.4392], ["H", "2i", 0.1348, 0.3772, 0.215], ["H", "2i", 0.2027, 0.355, 0.8037], ["H", "2i", 0.1181, 0.9415, 0.6082], ["H", "2i", 0.1428, 0.6169, 0.0194], ["H", "2i", 0.1726, 0.2674, 0.3893], ["H", "2i", 0.2543, 0.2755, 0.9943], ["H", "2i", 0.1775, 0.8625, 0.7983], ["H", "2i", 0.2852, 0.1113, 0.1025], ["H", "2i", 0.2921, 0.3667, 0.6107], ["H", "2i", 0.2399, 0.8134, 0.9688], ["H", "2i", 0.3039, 0.0733, 0.2643], ["H", "2i", 0.334, 0.014, 0.4623], ["H", "2i", 0.3213, 0.5344, 0.0981], ["H", "2i", 0.3394, 0.5971, 0.2833], ["H", "2i", 0.361, 0.7685, 0.4759], ["H", "2i", 0.3974, 0.6494, 0.0086], ["O", "2i", 0.0222, 0.4124, 0.1761], ["O", "2i", 0.1276, 0.1826, 0.5833], ["N", "2i", 0.3051, 0.7373, 0.1755], ["I", "2i", 0.4665, 0.6511, 0.7371]], "relaxed_in": "r²SCAN+rVV10", "starting_structure": "a measured one from the Crystallography Open Database"}, "ground_state": {"method": "r²SCAN+rVV10", "program": "dft", "energy_above_hull_meV_per_atom": 164, "magnetic_order": "none"}, "notes_on_the_results": {"notes": ["Electrons, whose edge lies at Γ: 17.7 mₑ at 13° from [101], 24.6 at 15° from [10−1] and 240 normal to the ac plane, with a harmonic mean of 29.6. Their density-of-states mass, with all bands and valleys, is 11.6 mₑ. At the edge's own wavevector, the next band lies 0.34 eV higher. Among the states within 0.1 eV of the edge, that vertical distance falls to about 0.10 eV.", "Holes, whose edge lies at Γ: 2.13 mₑ along a, 310 at 15° from [01−1] and 570 at 22° from the normal to the ac plane, with a harmonic mean of 6.34. Their density-of-states mass, with all bands and valleys, is 7.28 mₑ. At the edge's own wavevector, the next band lies 0.47 eV lower. Among the states within 0.1 eV of the edge, that vertical distance falls to about 0.31 eV.", "The remaining notes are on the crystal's structure and ground state.", "In our tests on crystals of molecules, so narrow a gap in r²SCAN+rVV10 was typically 25 to 40% narrower than HSE06's, which may itself be too narrow."], "on_the_method": {"known_error": "We have no test on crystals of molecules or on bands as narrow as its electrons' and holes', whose masses depend strongly on the functional, and whose real carriers often hop as small polarons."}}, "run_times": {"this_property": ["r²SCAN+rVV10 single point with band energies, 4 runs (80 atoms, 12 k-points): from 12 s (bands at 37 k-points) to 4.4 min (bands at 320 k-points) on 16 vCPUs, summing to 10 min.", "BoltzTraP2, band interpolation and Boltzmann transport (80 atoms, 5 bands, 256 irreducible k-points): 3 s on 4 vCPUs (AMD EPYC).", "Together these used 2.7 vCPU-hours."]}}